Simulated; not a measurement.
{"formula": "Ca5Ru2N6", "space_group": "C2/c", "property": "relaxed structure and formation energy", "method": {"name": "r²SCAN", "program": "dft", "known_error": "On compounds other than oxides and halides in our tests, it missed measured formation enthalpies by 0.06 eV per atom and volumes by 1.6% on average. Its competing phases and elements may have used any of our builds. Put on one zero, their energies agreed within 0.13 meV per atom in nine of ten, but about one magnetic run in fifty ended in another state."}, "notes": ["The hull is built from a list of measured and predicted phases of these elements, in the same method. Most of those were relaxed by a learned potential and then loosely by DFT, which in a few left the potential's cell as it was.", "In our tests the cohesive energies of 22 transition metals missed by 0.4 eV per atom on average, and a compound carries its elements' errors in proportion.", "The states at the Fermi level are averaged over about 0.1 eV.", "A label such as Ca1 counts that element's sites, in the structure's order.", "The formation energy is relative to fcc Ca, hcp Ru and N₂ molecules.", "Our list of phases has no other structure of this formula, so none was compared."], "values": {"formation_energy_eV_per_atom": -0.715, "energy_above_hull_meV_per_atom": 70, "cohesive_energy_eV_per_atom": 4.7, "band_gap_eV": 0.0, "states_at_fermi_level_per_eV_per_atom": 0.37, "unenhanced_sommerfeld_coefficient_mJ_per_K2_per_mol_of_atoms": 0.88, "density_g_per_cm3": 4.1, "volume_Å3_per_atom": 15.17, "magnetic_order": "none", "dimensions_of_bonding": 3, "is_polar": false, "nearest_neighbours_Å": {"Ru–N": 1.83, "Ca–N": 2.34}, "neighbours": {"Ca1": "6 N (2 at 2.38 and 4 at 2.64 Å) [distorted CaN₆ trigonal prism]", "Ca2": "6 N at 2.47 to 2.98 Å and 2 Ru at 2.95 and 3.00 Å [CaN₆ octahedron, uneven bonds, angles 71 to 108°; 1 more N at 3.40 Å]", "Ca3": "5 N at 2.34 to 2.64 Å", "Ru": "4 N (3 at 1.83 to 1.89 and 1 at 2.46 Å) and 1 Ru at 2.48 Å [RuN₄, with angles of 93 to 120°]", "N1 and N2": "1 Ru at 1.88 to 1.89 Å and 5 Ca at 2.34 to 2.76 Å", "N3": "2 Ru at 1.83 and 2.46 Å and 4 Ca (1 at 2.41, 2 at 2.64 and 1 at 2.98 Å)"}, "shortest_distances_of_other_pairs_Å": {"Ca–Ca": 3.27}, "lowest_mixture_of_other_formulas": [{"formula": "Ca3RuN3", "space_group": "Cmcm", "share_of_atoms": 0.897, "formation_energy_eV_per_atom": -0.874, "structure_is_from": "Alexandria"}, {"formula": "N2", "space_group": "Pa-3", "share_of_atoms": 0.077, "formation_energy_eV_per_atom": -0.016, "structure_is_from": "the Materials Project"}, {"formula": "Ru", "share_of_atoms": 0.026}], "energy_above_that_mixture_meV_per_atom": 70}, "structure": {"cell": {"a": 10.028, "b": 6.424, "c": 12.554, "beta": 102.8}, "sites": [["Ca", "4e", 0, 0.1242, 0.25], ["Ca", "8f", 0.0625, 0.2405, 0.0006], ["Ca", "8f", 0.1589, 0.3908, 0.7186], ["Ru", "8f", 0.2306, 0.4081, 0.4423], ["N", "8f", 0.0473, 0.4603, 0.3743], ["N", "8f", 0.1424, 0.0358, 0.6453], ["N", "8f", 0.2061, 0.0299, 0.4133]], "relaxed_in": "r²SCAN", "before_relaxation": {"source": "a calculated one from the Materials Project", "space_group": "C2/c", "cell": {"a": 10.087, "b": 6.473, "c": 12.619, "beta": 102.7}, "sites": [["Ca", "4e", 0, 0.126, 0.25], ["Ca", "8f", 0.0626, 0.2405, 0.0004], ["Ca", "8f", 0.1594, 0.3893, 0.7191], ["Ru", "8f", 0.2299, 0.408, 0.4414], ["N", "8f", 0.0462, 0.4625, 0.3738], ["N", "8f", 0.1423, 0.0341, 0.646], ["N", "8f", 0.2053, 0.0316, 0.4131]]}}, "notes_on_the_results": {"notes": ["DFT reaches this structure both by itself and after a learned potential has taken the relaxation's first steps. No distortion of lower symmetry was looked for, except any that an order of spins or orbitals brings, so the crystal may be unstable against one.", "Through its 6 N, Ca1 shares edges with 8 Ca and 2 Ru, and corners with 6 Ca (Ca–N–Ca 101 to 172°) and 4 Ru. Through its 6 N, Ca2 shares edges with 7 Ca and 2 Ru, and corners with 8 Ca (Ca–N–Ca 103 to 173°) and 4 Ru. Through its 5 N, Ca3 shares edges with 5 Ca and 2 Ru, and corners with 9 Ca (Ca–N–Ca 96 to 173°) and 2 Ru. Through its 4 N, Ru shares edges with 5 Ca and 1 Ru, and corners with 8 Ca.", "No lower state came from starting with parallel or opposed spins. The first, coarse run had moments, which died in the relaxation."]}, "run_times": {"relaxation_and_ground_state": ["The learned potential PET-MAD, first guess at the structure, which DFT may not use (26 atoms): 20 s on 4 vCPUs (AMD EPYC).", "r²SCAN single point (26 atoms, 24 k-points, spin-polarised): 36 s on 4 vCPUs (Intel Xeon).", "r²SCAN single point, 12 runs: from 10 s (26 atoms, 24 k-points, spin-polarised) to 50 s (26 atoms, 120 k-points, spin-polarised, light settings) on 16 vCPUs, summing to 5.5 min.", "r²SCAN relaxation, 3 runs (26 atoms): from 13 s (42 k-points, 7 steps) to 96 s (120 k-points, spin-polarised, 11 steps) on 16 vCPUs, summing to 3.4 min.", "r²SCAN single point with band energies (26 atoms, 120 k-points, bands at 202 k-points): 25 s on 16 vCPUs (AMD EPYC).", "Together these used 2.5 vCPU-hours."]}}